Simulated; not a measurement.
{"formula": "Zr2Se3S", "space_group": "Pmn2_1", "property": "point defect", "of": {"defect": "Se vacancy", "site": ["Se", "2a", 0, 0.75, 0.3713]}, "method": {"name": "r²SCAN+rVV10 supercell at one k-point, searched from several starting structures in PBEsol, corrected for its size, and set against HSE06's band edges", "program": "VASP 6.6.1, with our DFT code for the band edges and the permittivity, and pydefect 0.10.1 for the correction", "known_error": "Seven anion vacancies' levels were 0.6 eV from measured ones on average; formation energies were 0.5 eV off for Schottky and Frenkel pairs, nearly all in halides, and a like calculation of neutral oxygen vacancies was 0.8 eV off."}, "caution": "Some of these results are doubtful; see the notes after them.", "structure": {"cell": {"a": 3.762, "b": 6.513, "c": 12.418}, "sites": [["Zr", "2a", 0, 0.0804, 0], ["Zr", "2a", 0, 0.4146, 0.4987], ["Se", "2a", 0, 0.4163, 0.1253], ["Se", "2a", 0, 0.7491, 0.8703], ["Se", "2a", 0, 0.75, 0.3713], ["S", "2a", 0, 0.0837, 0.6108]], "relaxed_in": "r²SCAN+rVV10", "starting_structure": "a calculated one from the Open Quantum Materials Database"}, "values": {"host_band_gap_eV": 1.18, "stable_charges": [2, 1, 0], "further_charges_may_be_stable": true, "transition_levels": [{"charges": "+2/+1", "above_valence_band_eV": 0.99, "below_conduction_band_eV": 0.18}, {"charges": "+1/0", "above_valence_band_eV": null, "below_conduction_band_eV": null}], "formation_energy_with_fermi_level_at_valence_band_top_eV": {"+2": 0.43, "+1": 1.43, "0": null}, "formation_energy_with_fermi_level_in_mid_gap_eV": 1.61, "growth_for_these_energies": {"favours_the_defect": "most", "chemical_potentials_from_elements_at_0_K_eV": {"Se": -0.96}, "in_equilibrium_with": ["the phases into which the crystal would decompose, in its place", "solid ZrS₂ from the Materials Project", "solid ZrSe₂ from the Materials Project", "solid Zr₅S₈ (structure by analogy)"]}, "opposite_growth": {"chemical_potentials_from_elements_at_0_K_eV": {"Se": -0.27}, "in_equilibrium_with": ["the phases into which the crystal would decompose, in its place", "solid ZrS₂ from the Materials Project", "solid ZrSe₂ from the Materials Project", "solid ZrSe₂S from OQMD"], "adds_to_formation_energy_eV": 0.69}, "unpaired_electrons": {"+2": 0, "+1": 1}}, "ground_state": {"method": "r²SCAN+rVV10", "program": "our DFT code", "energy_above_hull_meV_per_atom": 7, "magnetic_order": "none"}, "notes_on_the_results": {"notes": ["Charges from +2 to 0 were calculated, in a supercell of 48 atoms whose images lie 10.0 Å apart. There, at one mean-value k-point, away from Γ, VASP relaxed seven defect structures with PBEsol, and then, with r²SCAN+rVV10, the best at each charge that the defect held. A relaxation stops, often at its first step in the second functional, once it is predicted to gain under 4 meV more in the first or 8 meV in the second, and that gain is counted. One that runs out of steps may have up to 50 meV left. The size correction (after Kumagai and Oba) uses a static permittivity taken as 6 to 51 by axis. In our DFT code's perturbation theory with r²SCAN a polar vibration is too near zero in frequency to fix the permittivity, and that vibration is taken as real and very soft. Of three sites it is on the one that is lowest at a charge of +2, by 0.09 and 0.15 eV in PBEsol. Its other charges were started only there, and on another site its levels may differ.", "Aligned by the mean electrostatic potential, HSE06's valence-band top lies 0.19 eV below r²SCAN+rVV10's, and its conduction-band bottom 0.18 eV above r²SCAN+rVV10's, whose gap is 0.81 eV with the supercell's settings. Unless it is said below, a deep level stays put while those edges move, so its depth changes by that edge's shift.", "The level (+1/0) isn't given: a further electron may well be held like the one before it, but this method can't show how deeply. It isn't known whether the defect can turn negative. At a charge of +1 the electron has a wide orbital made of the band's own states, so that electron's energy is counted from the conduction-band bottom, and moves with it from r²SCAN to HSE06.", "At a charge of +2, its 3 nearest Zr (at first 2.70 Å away) move about 0.35 Å outwards. At a charge of +1, with one unpaired electron and 86% of the atoms' spin on seven Zr, its 3 nearest Zr (at first 2.70 Å away) move about 0.35 Å outwards.", "These energies put the crystal 7 meV per atom above its competing phases of other formulas, which is within the functional's error, so it is taken as level with them, which narrows the chemical potentials' range or fixes them.", "The following capture's numbers are only for information, and aren't settled, since a carrier has a wide orbital, which so small a cell confines. At a charge of +1 the defect can capture a hole from the valence-band top, which frees 1.00 eV. The atoms then move, by 1.0 amu^½ Å in mass-weighted distance, and give 0.19 eV to phonons, so the emission peaks at 0.81 eV. Of that relaxation, 0.16 eV is the correction for the cell's size, mostly for the ions' polarisation beyond it. The motion and its forces are only those within the cell. They relax too little within the cell for the phonons' energy to be told from noise, but by a classical estimate the band is 0.23 eV wide at half its height at 300 K. As it came, that energy is 22 meV, for a Huang–Rhys factor of 8.4, which is only for information. The two states' parabolas cross 0.87 eV up, which is the classical barrier to capture without light. Any error in HSE06's gap passes into these energies.", "These further numbers aren't settled. By r²SCAN+rVV10's own states, at +2, +1 and 0, (+1/0) lies 0.13 eV inside the conduction band. A carrier in a wide orbital is counted from its band edge there, and moves with it from r²SCAN to HSE06. The energy of so spread an electron depends on the cell. At its one k-point, the perfect crystal's lowest empty level lies 0.23 eV above the conduction-band bottom.", "These numbers aren't settled, and are only for information. With the Fermi level at the valence-band top, the formation energy came out at 2.59 eV or less at a charge of 0. A bound isn't a run's energy, but that of the next charge with a weakly bound carrier added.", "The remaining notes are on the crystal's structure and ground state.", "At its size, the gap in r²SCAN+rVV10 is typically 20 to 40% too narrow, by our tests, and can be under half the real one."]}, "run_times": {"this_property": ["Our DFT code, r²SCAN single point, 2 runs (12 atoms): 13 s (30 k-points) and 25 s (150 k-points) on 4 vCPUs (AMD EPYC).", "Our DFT code, r²SCAN single point with band energies (12 atoms, 80 k-points, bands at 98 k-points): 24 s on 16 vCPUs (AMD EPYC).", "Our DFT code, r²SCAN single point with band energies (12 atoms, 80 k-points, bands at 9 k-points): 17 s on 4 vCPUs (AMD EPYC).", "Our DFT code, HSE06 single point (12 atoms, 48 k-points): 2.5 min on 16 vCPUs (Intel Xeon).", "Our DFT code, r²SCAN single point with band energies (12 atoms, 64 k-points, bands at 4 k-points): 19 s on 4 vCPUs (Intel Xeon).", "Our DFT code, r²SCAN DFPT Γ-point phonons, permittivity and Born charges with their ground state (12 atoms, 80 k-points, 336-point k-mesh for the density and further k-points of its own for the field's response): 5.3 min on 16 vCPUs (Intel Xeon).", "pydefect, finite-size charge corrections, 9 runs: 2 to 4 s each on 4 vCPUs (AMD EPYC), summing to 25 s.", "Its runs, timed or not, include those on the perfect crystal, and any on an element, but not those behind its hull of competing phases."]}}